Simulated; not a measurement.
{"formula": "RuI2Br", "space_group": "Amm2", "property": "Bader charges", "method": {"name": "r²SCAN+rVV10, with Bader's analysis of the density", "program": "our DFT code", "known_error": "In our tests on over 100 crystals, our DFT code's and VASP's mean charges of an element differed by 0.01 e in the median, and by about 0.3 e at most, in perchlorates, where our DFT code's match a calculation with all the electrons."}, "notes": ["Sites are numbered by element in the order of the structure's list, and are given only where an element's atoms differ by 0.05 e or more.", "A Bader charge is not an oxidation state: in a salt it's usually smaller, and in an alloy it also counts how the atoms share the space.", "Our own script averages the atoms' charges, and gives any maximum of the density on a bond between two like atoms of a non-metal or metalloid to those atoms.", "Electrons between the atoms, as in an electride, count as an atom's unless the density has a maximum there.", "The values leave out spin–orbit coupling."], "caution": "The crystal's structure or ground state is in some doubt; see the notes after the results.", "values": {"mean_charges_e": {"Ru": 0.58, "I": -0.13, "Br": -0.31}, "charges_of_unlike_sites_e": {"I1": -0.17, "I2": -0.08, "I3": -0.14}, "mean_basin_volumes_Å3": {"Ru": 15.1, "I": 38.3, "Br": 32.0}}, "structure": {"cell": {"a": 6.085, "b": 11.773, "c": 6.904}, "sites": [["Ru", "4c", 0.278, 0, 0], ["I", "2a", 0, 0, 0.3092], ["I", "2b", 0.5, 0, 0.6707], ["I", "4d", 0, 0.1559, 0.851], ["Br", "4e", 0.5, 0.1548, 0.1514]], "relaxed_in": "r²SCAN+rVV10", "starting_structure": "a calculated one from the Open Quantum Materials Database"}, "ground_state": {"method": "r²SCAN+rVV10", "program": "our DFT code", "energy_above_hull_meV_per_atom": 7, "magnetic_order": "none"}, "notes_on_the_results": {"notes": ["The remaining notes are on the crystal's structure and ground state.", "The ground state's bands, in r²SCAN+rVV10, touch or overlap only slightly, and that functional can close a real gap.", "Spin–orbit coupling takes the ground state's density of states at the Fermi level from 0.14 to 0.07 per eV per atom."]}, "run_times": {"this_property": ["Our DFT code, r²SCAN+rVV10 single point with Bader charges (8 atoms, 360 k-points): 18 s on 16 vCPUs (Intel Xeon)."]}}